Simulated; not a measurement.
{"formula": "CaAl2O4", "space_group": "P2_1", "property": "second-order optical susceptibility", "method": {"name": "r²SCAN perturbation theory to third order, for the electrons at low frequency with the ions held", "program": "The DFT code for the response for the crystal's structure, with our own scripts for the figures over directions", "known_error": "In our tests on 17 crystals with gaps over 1.5 eV in r²SCAN, a main entry was typically 15% from the one measured with infrared light and at worst 3 times it, in NaNO₂, and small entries were far rougher."}, "notes": ["The response has local fields but no excitons, and keeps r²SCAN's own gap, which is about 5.0 eV on its k-mesh, though a mesh can miss the band edges.", "d is half of χ⁽²⁾, in Voigt's notation with x along a, y along b and z normal to both. Symmetry, and Kleinman's at low frequency, gives the entries that aren't listed, and all change sign in the inverted crystal.", "A powder's d is Kurtz and Perry's root mean square over orientations, which ignores phase matching. The largest d is a size, without its sign.", "Miller's ratio is the powder's d over the cube of the mean linear susceptibility.", "The remaining notes are on the crystal's structure and ground state.", "The gap in r²SCAN is typically 20 to 30% too narrow, by our tests."], "caution": "The crystal's structure or ground state is in some doubt; see the notes after the results.", "values": {"powder_d_pm_per_V": 0.12, "largest_d_with_pump_and_harmonic_polarised_alike_pm_per_V": 0.21, "light_polarised_for_that_d": "at θ = 43° from z and φ = 81° from x", "d_pm_per_V": {"d23": 0.15, "d22": 0.13, "d16": -0.03, "d14": 0.03}, "refractive_indices_for_light_polarised": {"at θ = 22° from z and φ = 180° from x": 1.663, "along b": 1.669, "at θ = 68° from z and φ = 0° from x": 1.677}, "miller_ratio_pm_per_V": 0.022}, "measured": ["Measured on CaAl2O4 (P21/c): refractive index 1.643 (at 589 nm, single value).", "Measured on CaAl2O4 (P21/c): refractive index 1.643 (at 589 nm)."], "structure": {"cell": {"a": 5.072, "b": 8.63, "c": 8.19, "beta": 94.89}, "sites": [["Ca", "2a", 0.2027, 0, 0.0306], ["Ca", "2a", 0.2625, 0.0062, 0.4693], ["Al", "2a", 0.1997, 0.6792, 0.3208], ["Al", "2a", 0.2105, 0.683, 0.7125], ["Al", "2a", 0.2857, 0.343, 0.8149], ["Al", "2a", 0.2817, 0.3528, 0.2034], ["O", "2a", 0.0591, 0.8145, 0.8369], ["O", "2a", 0.08, 0.4966, 0.7399], ["O", "2a", 0.0911, 0.1743, 0.8142], ["O", "2a", 0.0943, 0.7347, 0.5117], ["O", "2a", 0.3624, 0.5008, 0.3451], ["O", "2a", 0.3806, 0.4105, 0.0135], ["O", "2a", 0.4155, 0.8289, 0.2747], ["O", "2a", 0.4406, 0.1765, 0.2632]], "relaxed_in": "r²SCAN", "starting_structure": "a guess, made by putting other elements into another crystal's structure, and relaxing or resizing it with learned potentials"}, "ground_state": {"method": "r²SCAN", "program": "dft", "energy_above_hull_meV_per_atom": 15, "magnetic_order": "none"}, "notes_on_the_results": {"notes": ["The structure was relaxed with older ones.", "The remaining notes are on the crystal's structure and ground state.", "The crystal lies 15 meV per atom above another structure of this formula, one from the Materials Project in space group P2_1/m."]}, "run_times": {"this_property": ["r²SCAN DFPT Raman tensors and χ⁽²⁾ with their ground state (28 atoms, 12 k-points, further k-points of its own for the field's response): 2.8 min on 16 vCPUs (Intel Xeon)."]}}